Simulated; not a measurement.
{"series": "Guests put into the same voids of amorphous Ta₂N", "what_changes": "the guest", "about": "These values are gathered from the members' own records, and the series may have further members that aren't given here. A pair of members is compared in the methods that have both. The methods disagree on it if two put it in opposite orders, each by more than any stated margin, and it's otherwise too close to tell if one is within that margin. Signs are counted likewise. A percentage is null where the mean size is within the margin. Agreement between methods doesn't show that they're right.", "quantities": [{"quantity": "the mean solution energy of an extra atom that was put into a void, against its element, in eV", "methods_and_checks": ["Plane-wave PAW DFT, on paths that a learned potential proposed, in cells of 100 to 120 atoms that learned potentials quenched. The other methods are single points on them, and PBEsol's and RPBE's are scaled to their own volumes. This missed its check. It rests on three loose measurements of Cu's activation energy, with a mark of 25% on average. The last probably includes the energy of solution, and our mean top over the element is 58% under it. We found no value that we could use for amorphous Ta–N, Ta–Si–N, Ti–Si–N, W–N or a carbide. In 32 scored cases in metallic glasses the same barrier was on average 53% off, and too low in all. So these single hops' barriers and rates shouldn't be taken for those of long-range diffusion. No solution energy was checked. Sites differ, so in nitrides and carbides a case's mean solution energy has a standard error of about 0.24 eV (34% of its typical size), and its mean barrier one of 0.23 eV (18%). In other hosts those are 0.16 eV (26%) and 0.18 eV (16%)."], "members": [{"member": "Li", "note": "Its record has doubts on 3 of 6 places.", "r²SCAN": -0.24, "PBEsol": -0.29, "RPBE": -0.16}, {"member": "Be", "note": "Its record has doubts on 1 of 6 places.", "r²SCAN": -0.22, "PBEsol": -0.32, "RPBE": -0.18}, {"member": "B", "note": "In 1 of 6 places it took a host atom's site. Its record has doubts on 2 of 6 places.", "r²SCAN": -0.43, "PBEsol": -0.47}, {"member": "Na", "note": "In 2 of 6 places it took a host atom's site. Its record has doubts on 2 of 6 places.", "r²SCAN": 1.62, "RPBE": 1.77}, {"member": "Mg", "note": "In 1 of 6 places it took a host atom's site. Its record has doubts on 2 of 6 places.", "r²SCAN": 0.6, "PBEsol": 0.55, "RPBE": 0.71}, {"member": "Al", "note": "Its record has doubts on 3 of 6 places.", "PBEsol": 0.08, "RPBE": 0.28}, {"member": "Si", "note": "Its record has doubts on 3 of 6 places.", "r²SCAN": -0.27, "RPBE": -0.26}, {"member": "P", "note": "In 1 of 6 places it took a host atom's site. Its record has doubts on 2 of 6 places.", "r²SCAN": -1.88, "PBEsol": -2.08, "RPBE": -1.64}, {"member": "K", "note": "In 2 of 6 places it took a host atom's site. Its record has doubts on 1 of 6 places.", "r²SCAN": 3.49, "PBEsol": 3.45, "RPBE": 3.68}, {"member": "Ti", "note": "Its record has doubts on 1 of 6 places.", "r²SCAN": -1.0, "PBEsol": -1.24, "RPBE": -0.86}, {"member": "V", "note": "Its record has doubts on 4 of 6 places.", "r²SCAN": -0.52, "PBEsol": -0.74, "RPBE": -0.4}, {"member": "Fe"}, {"member": "Co"}, {"member": "Ni"}, {"member": "Cu", "note": "In 1 of 6 places it took a host atom's site. Its record has doubts on 2 of 6 places.", "PBEsol": -0.12, "RPBE": 0.11}, {"member": "Zn", "note": "In 1 of 6 places it took a host atom's site. Its record has doubts on 3 of 6 places.", "PBEsol": -0.14, "RPBE": 0.17}, {"member": "Ga", "note": "In 1 of 6 places it took a host atom's site. Its record has doubts on 2 of 6 places.", "PBEsol": -0.49, "RPBE": -0.1}, {"member": "Ge", "note": "In 1 of 6 places it took a host atom's site. Its record has doubts on 2 of 6 places.", "PBEsol": -0.66, "RPBE": -0.21}, {"member": "Y", "note": "In 2 of 6 places it took a host atom's site. Its record has doubts on 2 of 6 places.", "r²SCAN": 0.17, "PBEsol": 0.0, "RPBE": 0.27}, {"member": "Zr", "note": "In 2 of 6 places it took a host atom's site. Its record has doubts on 3 of 6 places.", "r²SCAN": -0.66, "PBEsol": -0.85, "RPBE": -0.55}, {"member": "Nb", "note": "In 2 of 6 places it took a host atom's site. Its record has doubts on 4 of 6 places.", "r²SCAN": -0.5, "PBEsol": -0.77, "RPBE": -0.39}, {"member": "Mo", "note": "In 1 of 6 places it took a host atom's site. Its record has doubts on 1 of 6 places.", "PBEsol": 0.37, "RPBE": 0.62}, {"member": "Ru", "note": "In 1 of 6 places it took a host atom's site. Its record has doubts on 2 of 6 places.", "r²SCAN": -0.07, "PBEsol": -0.22}, {"member": "Rh", "note": "In 1 of 6 places it took a host atom's site. Its record has doubts on 2 of 6 places.", "PBEsol": -0.89, "RPBE": -0.71}, {"member": "Pd", "note": "In 2 of 6 places it took a host atom's site. Its record has doubts on 2 of 6 places.", "r²SCAN": -0.39, "PBEsol": -0.62, "RPBE": -0.4}, {"member": "Ag", "note": "In 2 of 6 places it took a host atom's site. Its record has doubts on 4 of 6 places.", "r²SCAN": 1.3, "PBEsol": 0.96, "RPBE": 1.27}, {"member": "In", "note": "In 2 of 6 places it took a host atom's site. Its record has doubts on 2 of 6 places.", "r²SCAN": 1.42, "PBEsol": 1.2, "RPBE": 1.58}, {"member": "Sn", "note": "In 1 of 6 places it took a host atom's site. Its record has doubts on 3 of 6 places.", "PBEsol": 0.26, "RPBE": 0.65}, {"member": "Sb", "note": "In 2 of 6 places it took a host atom's site. Its record has doubts on 4 of 6 places.", "PBEsol": 0.36, "RPBE": 0.72}, {"member": "La", "note": "In 1 of 6 places it took a host atom's site. Its record has doubts on 3 of 6 places.", "PBEsol": 0.88, "RPBE": 1.16}, {"member": "Hf", "note": "In 2 of 6 places it took a host atom's site. Its record has doubts on 3 of 6 places.", "r²SCAN": -0.68, "PBEsol": -0.85, "RPBE": -0.49}, {"member": "Ta", "note": "In 1 of 6 places it took a host atom's site. Its record has doubts on 5 of 6 places.", "r²SCAN": 0.14, "PBEsol": -0.08, "RPBE": 0.25}, {"member": "W", "note": "Its record has doubts on 2 of 6 places.", "r²SCAN": 0.55, "PBEsol": 0.21, "RPBE": 0.52}, {"member": "Re", "note": "In 1 of 6 places it took a host atom's site. Its record has doubts on 2 of 6 places.", "r²SCAN": 0.63, "PBEsol": 0.45, "RPBE": 0.66}, {"member": "Ir", "note": "In 1 of 6 places it took a host atom's site. Its record has doubts on 2 of 6 places.", "r²SCAN": -0.88, "PBEsol": -0.88, "RPBE": -0.75}, {"member": "Pt", "note": "In 2 of 6 places it took a host atom's site. Its record has doubts on 2 of 6 places.", "r²SCAN": -0.84, "PBEsol": -0.83, "RPBE": -0.74}, {"member": "Au", "note": "In 2 of 6 places it took a host atom's site. Its record has doubts on 3 of 6 places.", "r²SCAN": 0.43, "RPBE": 0.46}, {"member": "Bi", "note": "In 1 of 6 places it took a host atom's site. Its record has doubts on 2 of 6 places.", "r²SCAN": 1.31, "PBEsol": 0.89, "RPBE": 1.39}]}, {"quantity": "the mean barrier of the lowest single hop that was found from where it came to rest, in eV", "methods_and_checks": ["Plane-wave PAW DFT, on paths that a learned potential proposed, in cells of 100 to 120 atoms that learned potentials quenched. The other methods are single points on them, and PBEsol's and RPBE's are scaled to their own volumes. This missed its check. It rests on three loose measurements of Cu's activation energy, with a mark of 25% on average. The last probably includes the energy of solution, and our mean top over the element is 58% under it. We found no value that we could use for amorphous Ta–N, Ta–Si–N, Ti–Si–N, W–N or a carbide. In 32 scored cases in metallic glasses the same barrier was on average 53% off, and too low in all. So these single hops' barriers and rates shouldn't be taken for those of long-range diffusion. No solution energy was checked. Sites differ, so in nitrides and carbides a case's mean solution energy has a standard error of about 0.24 eV (34% of its typical size), and its mean barrier one of 0.23 eV (18%). In other hosts those are 0.16 eV (26%) and 0.18 eV (16%)."], "members": [{"member": "Li", "note": "Its record has doubts on 3 of 6 places.", "r²SCAN": 1.18, "PBEsol": 1.18, "RPBE": 1.07}, {"member": "Be", "note": "Its record has doubts on 1 of 6 places.", "r²SCAN": 1.1, "PBEsol": 1.07, "RPBE": 0.97}, {"member": "B", "note": "In 1 of 6 places it took a host atom's site. Its record has doubts on 2 of 6 places.", "r²SCAN": 1.26, "PBEsol": 1.24, "RPBE": 1.14}, {"member": "Na", "note": "In 2 of 6 places it took a host atom's site. Its record has doubts on 2 of 6 places.", "r²SCAN": 2.33, "PBEsol": 2.27, "RPBE": 2.18}, {"member": "Mg", "note": "In 1 of 6 places it took a host atom's site. Its record has doubts on 2 of 6 places.", "r²SCAN": 2.0, "PBEsol": 1.93, "RPBE": 1.82}, {"member": "Al", "note": "Its record has doubts on 3 of 6 places."}, {"member": "Si", "note": "Its record has doubts on 3 of 6 places.", "r²SCAN": 1.79, "PBEsol": 1.87, "RPBE": 1.65}, {"member": "P", "note": "In 1 of 6 places it took a host atom's site. Its record has doubts on 2 of 6 places.", "r²SCAN": 2.08, "PBEsol": 2.07, "RPBE": 1.93}, {"member": "K", "note": "In 2 of 6 places it took a host atom's site. Its record has doubts on 1 of 6 places.", "r²SCAN": 2.84, "PBEsol": 2.75, "RPBE": 2.65}, {"member": "Ti", "note": "Its record has doubts on 1 of 6 places.", "r²SCAN": 1.62, "PBEsol": 1.64, "RPBE": 1.42}, {"member": "V", "note": "Its record has doubts on 4 of 6 places.", "r²SCAN": 1.81, "PBEsol": 1.88, "RPBE": 1.66}, {"member": "Fe"}, {"member": "Co"}, {"member": "Ni"}, {"member": "Cu", "note": "In 1 of 6 places it took a host atom's site. Its record has doubts on 2 of 6 places.", "r²SCAN": 1.77, "PBEsol": 1.82, "RPBE": 1.66}, {"member": "Zn", "note": "In 1 of 6 places it took a host atom's site. Its record has doubts on 3 of 6 places.", "r²SCAN": 1.94, "PBEsol": 2.11, "RPBE": 1.81}, {"member": "Ga", "note": "In 1 of 6 places it took a host atom's site. Its record has doubts on 2 of 6 places.", "r²SCAN": 2.14, "PBEsol": 2.24, "RPBE": 1.96}, {"member": "Ge", "note": "In 1 of 6 places it took a host atom's site. Its record has doubts on 2 of 6 places.", "r²SCAN": 2.3, "PBEsol": 2.31, "RPBE": 2.08}, {"member": "Y", "note": "In 2 of 6 places it took a host atom's site. Its record has doubts on 2 of 6 places.", "r²SCAN": 2.61, "PBEsol": 2.59, "RPBE": 2.39}, {"member": "Zr", "note": "In 2 of 6 places it took a host atom's site. Its record has doubts on 3 of 6 places.", "r²SCAN": 2.29, "PBEsol": 2.39, "RPBE": 2.06}, {"member": "Nb", "note": "In 2 of 6 places it took a host atom's site. Its record has doubts on 4 of 6 places.", "PBEsol": 3.12, "RPBE": 2.74}, {"member": "Mo", "note": "In 1 of 6 places it took a host atom's site. Its record has doubts on 1 of 6 places.", "r²SCAN": 1.49, "PBEsol": 1.62, "RPBE": 1.31}, {"member": "Ru", "note": "In 1 of 6 places it took a host atom's site. Its record has doubts on 2 of 6 places.", "r²SCAN": 1.44, "PBEsol": 1.5, "RPBE": 1.34}, {"member": "Rh", "note": "In 1 of 6 places it took a host atom's site. Its record has doubts on 2 of 6 places.", "r²SCAN": 1.68, "PBEsol": 1.67, "RPBE": 1.56}, {"member": "Pd", "note": "In 2 of 6 places it took a host atom's site. Its record has doubts on 2 of 6 places.", "r²SCAN": 1.67, "PBEsol": 1.78, "RPBE": 1.55}, {"member": "Ag", "note": "In 2 of 6 places it took a host atom's site. Its record has doubts on 4 of 6 places.", "PBEsol": 1.86, "RPBE": 1.68}, {"member": "In", "note": "In 2 of 6 places it took a host atom's site. Its record has doubts on 2 of 6 places.", "r²SCAN": 1.95, "PBEsol": 1.91, "RPBE": 1.79}, {"member": "Sn", "note": "In 1 of 6 places it took a host atom's site. Its record has doubts on 3 of 6 places.", "r²SCAN": 2.08, "PBEsol": 2.2, "RPBE": 1.95}, {"member": "Sb", "note": "In 2 of 6 places it took a host atom's site. Its record has doubts on 4 of 6 places.", "r²SCAN": 2.1, "PBEsol": 2.16, "RPBE": 1.96}, {"member": "La", "note": "5 of 6 places gave a value. In 1 of 6 places it took a host atom's site. Its record has doubts on 3 of 6 places.", "r²SCAN": 2.06, "PBEsol": 1.97, "RPBE": 1.87}, {"member": "Hf", "note": "In 2 of 6 places it took a host atom's site. Its record has doubts on 3 of 6 places.", "r²SCAN": 2.37, "PBEsol": 2.47, "RPBE": 2.15}, {"member": "Ta", "note": "In 1 of 6 places it took a host atom's site. Its record has doubts on 5 of 6 places.", "r²SCAN": 1.95, "PBEsol": 2.01, "RPBE": 1.69}, {"member": "W", "note": "Its record has doubts on 2 of 6 places.", "r²SCAN": 1.89, "PBEsol": 2.0, "RPBE": 1.68}, {"member": "Re", "note": "In 1 of 6 places it took a host atom's site. Its record has doubts on 2 of 6 places.", "r²SCAN": 1.97, "PBEsol": 1.98, "RPBE": 1.73}, {"member": "Ir", "note": "In 1 of 6 places it took a host atom's site. Its record has doubts on 2 of 6 places.", "r²SCAN": 1.84, "RPBE": 1.7}, {"member": "Pt", "note": "In 2 of 6 places it took a host atom's site. Its record has doubts on 2 of 6 places.", "r²SCAN": 1.9, "PBEsol": 1.88, "RPBE": 1.74}, {"member": "Au", "note": "In 2 of 6 places it took a host atom's site. Its record has doubts on 3 of 6 places.", "r²SCAN": 1.71, "PBEsol": 1.72, "RPBE": 1.54}, {"member": "Bi", "note": "In 1 of 6 places it took a host atom's site. Its record has doubts on 2 of 6 places.", "r²SCAN": 2.29, "PBEsol": 2.34, "RPBE": 2.18}]}, {"quantity": "the mean energy at that hop's top, against the guest's element, in eV", "methods_and_checks": ["Plane-wave PAW DFT, on paths that a learned potential proposed, in cells of 100 to 120 atoms that learned potentials quenched. The other methods are single points on them, and PBEsol's and RPBE's are scaled to their own volumes. This missed its check. It rests on three loose measurements of Cu's activation energy, with a mark of 25% on average. The last probably includes the energy of solution, and our mean top over the element is 58% under it. We found no value that we could use for amorphous Ta–N, Ta–Si–N, Ti–Si–N, W–N or a carbide. In 32 scored cases in metallic glasses the same barrier was on average 53% off, and too low in all. So these single hops' barriers and rates shouldn't be taken for those of long-range diffusion. No solution energy was checked. Sites differ, so in nitrides and carbides a case's mean solution energy has a standard error of about 0.24 eV (34% of its typical size), and its mean barrier one of 0.23 eV (18%). In other hosts those are 0.16 eV (26%) and 0.18 eV (16%)."], "members": [{"member": "Li", "note": "Its record has doubts on 3 of 6 places.", "r²SCAN": 0.94, "PBEsol": 0.88, "RPBE": 0.91}, {"member": "Be", "note": "Its record has doubts on 1 of 6 places.", "r²SCAN": 0.88, "PBEsol": 0.75, "RPBE": 0.79}, {"member": "B", "note": "In 1 of 6 places it took a host atom's site. Its record has doubts on 2 of 6 places.", "r²SCAN": 0.84, "PBEsol": 0.77}, {"member": "Na", "note": "In 2 of 6 places it took a host atom's site. Its record has doubts on 2 of 6 places.", "r²SCAN": 3.95, "PBEsol": 4.07, "RPBE": 3.95}, {"member": "Mg", "note": "In 1 of 6 places it took a host atom's site. Its record has doubts on 2 of 6 places.", "r²SCAN": 2.61, "PBEsol": 2.48, "RPBE": 2.52}, {"member": "Al", "note": "Its record has doubts on 3 of 6 places.", "PBEsol": 1.88, "RPBE": 1.91}, {"member": "Si", "note": "Its record has doubts on 3 of 6 places.", "r²SCAN": 1.52, "PBEsol": 1.26, "RPBE": 1.39}, {"member": "P", "note": "In 1 of 6 places it took a host atom's site. Its record has doubts on 2 of 6 places.", "r²SCAN": 0.2, "PBEsol": -0.01, "RPBE": 0.29}, {"member": "K", "note": "In 2 of 6 places it took a host atom's site. Its record has doubts on 1 of 6 places.", "r²SCAN": 6.33, "PBEsol": 6.2, "RPBE": 6.33}, {"member": "Ti", "note": "Its record has doubts on 1 of 6 places.", "r²SCAN": 0.62, "PBEsol": 0.4, "RPBE": 0.56}, {"member": "V", "note": "Its record has doubts on 4 of 6 places.", "r²SCAN": 1.29, "PBEsol": 1.14, "RPBE": 1.27}, {"member": "Fe"}, {"member": "Co"}, {"member": "Ni"}, {"member": "Cu", "note": "In 1 of 6 places it took a host atom's site. Its record has doubts on 2 of 6 places.", "r²SCAN": 1.83, "PBEsol": 1.7, "RPBE": 1.77}, {"member": "Zn", "note": "In 1 of 6 places it took a host atom's site. Its record has doubts on 3 of 6 places.", "r²SCAN": 1.99, "PBEsol": 1.97, "RPBE": 1.98}, {"member": "Ga", "note": "In 1 of 6 places it took a host atom's site. Its record has doubts on 2 of 6 places.", "r²SCAN": 1.91, "PBEsol": 1.75, "RPBE": 1.87}, {"member": "Ge", "note": "In 1 of 6 places it took a host atom's site. Its record has doubts on 2 of 6 places.", "r²SCAN": 1.96, "PBEsol": 1.65, "RPBE": 1.87}, {"member": "Y", "note": "In 2 of 6 places it took a host atom's site. Its record has doubts on 2 of 6 places.", "r²SCAN": 2.78, "PBEsol": 2.59, "RPBE": 2.66}, {"member": "Zr", "note": "In 2 of 6 places it took a host atom's site. Its record has doubts on 3 of 6 places.", "PBEsol": 1.53, "RPBE": 1.51}, {"member": "Nb", "note": "In 2 of 6 places it took a host atom's site. Its record has doubts on 4 of 6 places.", "PBEsol": 2.35, "RPBE": 2.35}, {"member": "Mo", "note": "In 1 of 6 places it took a host atom's site. Its record has doubts on 1 of 6 places.", "r²SCAN": 2.08, "PBEsol": 1.99, "RPBE": 1.93}, {"member": "Ru", "note": "In 1 of 6 places it took a host atom's site. Its record has doubts on 2 of 6 places.", "r²SCAN": 1.37, "PBEsol": 1.29, "RPBE": 1.29}, {"member": "Rh", "note": "In 1 of 6 places it took a host atom's site. Its record has doubts on 2 of 6 places.", "r²SCAN": 0.87, "PBEsol": 0.78, "RPBE": 0.86}, {"member": "Pd", "note": "In 2 of 6 places it took a host atom's site. Its record has doubts on 2 of 6 places.", "r²SCAN": 1.28, "PBEsol": 1.16, "RPBE": 1.15}, {"member": "Ag", "note": "In 2 of 6 places it took a host atom's site. Its record has doubts on 4 of 6 places.", "r²SCAN": 3.1, "PBEsol": 2.82, "RPBE": 2.95}, {"member": "In", "note": "In 2 of 6 places it took a host atom's site. Its record has doubts on 2 of 6 places.", "r²SCAN": 3.37, "PBEsol": 3.11, "RPBE": 3.36}, {"member": "Sn", "note": "In 1 of 6 places it took a host atom's site. Its record has doubts on 3 of 6 places.", "r²SCAN": 2.65, "PBEsol": 2.46, "RPBE": 2.6}, {"member": "Sb", "note": "In 2 of 6 places it took a host atom's site. Its record has doubts on 4 of 6 places.", "r²SCAN": 2.71, "PBEsol": 2.53, "RPBE": 2.68}, {"member": "La", "note": "5 of 6 places gave a value. In 1 of 6 places it took a host atom's site. Its record has doubts on 3 of 6 places.", "r²SCAN": 3.53, "PBEsol": 3.04, "RPBE": 3.27}, {"member": "Hf", "note": "In 2 of 6 places it took a host atom's site. Its record has doubts on 3 of 6 places.", "r²SCAN": 1.69, "PBEsol": 1.62, "RPBE": 1.66}, {"member": "Ta", "note": "In 1 of 6 places it took a host atom's site. Its record has doubts on 5 of 6 places.", "r²SCAN": 2.1, "PBEsol": 1.93, "RPBE": 1.93}, {"member": "W", "note": "Its record has doubts on 2 of 6 places.", "r²SCAN": 2.44, "PBEsol": 2.21, "RPBE": 2.2}, {"member": "Re", "note": "In 1 of 6 places it took a host atom's site. Its record has doubts on 2 of 6 places.", "r²SCAN": 2.6, "PBEsol": 2.43, "RPBE": 2.39}, {"member": "Ir", "note": "In 1 of 6 places it took a host atom's site. Its record has doubts on 2 of 6 places.", "r²SCAN": 0.96, "PBEsol": 0.92, "RPBE": 0.95}, {"member": "Pt", "note": "In 2 of 6 places it took a host atom's site. Its record has doubts on 2 of 6 places.", "PBEsol": 1.05, "RPBE": 1.0}, {"member": "Au", "note": "In 2 of 6 places it took a host atom's site. Its record has doubts on 3 of 6 places.", "r²SCAN": 2.14, "PBEsol": 1.94, "RPBE": 2.0}, {"member": "Bi", "note": "In 1 of 6 places it took a host atom's site. Its record has doubts on 2 of 6 places.", "r²SCAN": 3.61, "PBEsol": 3.23, "RPBE": 3.56}]}]}